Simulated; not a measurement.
{"formula": "AgSbF6", "space_group": "Ia-3", "property": "point defect", "of": {"defect": "interstitial H"}, "method": {"name": "HSE06 supercell at one k-point, with the atoms held where r²SCAN left them after a search in PBEsol, and corrected for its size", "program": "VASP 6.6.1, with our DFT code for the band gap and the permittivities, and pydefect 0.10.1 for the correction"}, "notes": ["Only its likeliest places were calculated, so a lower one may have been missed. Only the nearest neighbours are listed, so longer bonds may be left out.", "The remaining notes are on the crystal's structure and ground state.", "r²SCAN puts Cu's and Ag's filled d levels too high, so such a compound's gap is typically 1 to 2 eV too narrow, and can close.", "With spin–orbit coupling a gap in r²SCAN is usually too narrow, so it needn't be nearer the real one than the gap without."], "caution": "Some of these results are doubtful; see the notes after them.", "values": {"host_band_gap_eV": 3.73, "stable_charges": [1, -1], "transition_levels": [{"charges": "+1/-1", "above_valence_band_eV": 2.69, "below_conduction_band_eV": 1.04}]}, "structure": {"cell": {"a": 9.72}, "sites": [["Ag", "8a", 0, 0, 0], ["Sb", "8b", 0.25, 0.25, 0.25], ["F", "48e", 0.1039, 0.1361, 0.3118]], "relaxed_in": "r²SCAN", "starting_structure": "a measured one from the Crystallography Open Database"}, "ground_state": {"method": "r²SCAN", "program": "our DFT code", "energy_above_hull_meV_per_atom": 0, "magnetic_order": "none"}, "notes_on_the_results": {"notes": ["Charges from +1 to −1 were calculated, in a supercell of 64 atoms whose images lie 9.7 Å apart. There, at one mean-value k-point, away from Γ, VASP relaxed eleven defect structures with PBEsol, and then, with r²SCAN, the best at each charge that the defect held. A relaxation stops, often at its first step in the second functional, once it is predicted to gain under 4 meV more in the first or 8 meV in the second, and that gain is counted. One that runs out of steps may have up to 50 meV left. The size correction (after Kumagai and Oba) uses a static permittivity taken as 10.2. In our DFT code's perturbation theory with r²SCAN a polar vibration is too near zero in frequency to fix the permittivity, and that vibration is taken as real and very soft.", "VASP then ran HSE06 on four of the defect's structures and on the perfect cell, with the atoms held. Those are the states that were stable in r²SCAN or might become so, and the hybrid hasn't tested any other charge. The valence-band top is the perfect cell's highest level, moved by r²SCAN's step from its k-point to the true top, and the gap of 3.7 eV is HSE06's by our DFT code. These values leave out spin–orbit coupling, which narrows the ground state's gap by 0.15 eV.", "As the Fermi level rises through the gap, the defect's charge goes from +1 to −1. (+1/−1) lies 2.69 eV above the valence-band top and 1.04 eV below the conduction-band bottom. It takes more than one electron at once (negative U), and there the charge 0 lies 0.14 eV higher.", "Counting from the valence-band top, the study from r²SCAN's energies, in the same gap, has (+1/0) at 2.31 eV; (0/−1) unsettled at 2.82 eV. That study's energy at a charge of 0 isn't plain r²SCAN's, whose self-interaction tends to spread a carrier. The trapped electron's energy is taken from its orbital, as calculated in the same structure without that carrier. Not all of that study's levels are settled.", "At a charge of +1, it has 2 F at 1.17 Å. At a charge of −1, it has 1 F at 0.97 Å, and one F atom has moved 1.0 Å towards it.", "With self-interaction taken out, the study in r²SCAN traps an electron 1.42 eV from the conduction-band bottom, at a charge of 0. Methods can differ by half an eV or more on such a carrier, even on one structure.", "At a charge of −1 at least one starting structure didn't settle, or rearranged the whole cell, and is left out. In r²SCAN the lowest state at a charge of −1 came from the proton's own structure, and lies 0.55 eV below the best from the other starting structures.", "HSE06 often makes so wide a gap too narrow, by a few tenths of an eV or, in the widest, by over 2 eV, so levels may lie further from one edge or both than is given, and one just inside the true gap may be missed.", "The remaining notes are on the crystal's structure and ground state.", "Learned potentials relaxed some other structures of this formula and put them higher, and DFT didn't calculate them, so one may still be lower.", "The ground state's band edges weren't searched for again with spin–orbit coupling, so its gap with that may be too wide."], "on_the_method": {"known_error": "This sort of defect wasn't checked systematically, but donors' levels deeper than 0.1 eV were 0.3 eV from measured ones on average, and anion vacancies' 0.5 eV."}}, "run_times": {"this_property": ["Our DFT code, r²SCAN single point (32 atoms, 5×5×5 k-mesh): 13 s on 16 vCPUs (Intel Xeon).", "Our DFT code, HSE06 single point (32 atoms, 3×3×3 k-mesh): 46 s on 16 vCPUs (Intel Xeon).", "Our DFT code, r²SCAN single point with band energies (32 atoms, 4×4×4 k-mesh, bands at 4 k-points): 21 s on 4 vCPUs (Intel Xeon).", "Our DFT code, r²SCAN DFPT Γ-point phonons, permittivity and Born charges with their ground state (32 atoms, 32 k-points, further k-points of its own for the field's response): 2.2 min on 16 vCPUs (AMD EPYC).", "pydefect, finite-size charge corrections, 23 runs: 1 to 3 s each on 4 vCPUs, summing to 49 s.", "Its runs, timed or not, include those on the perfect crystal, and the semilocal search for the defect's structures."]}}